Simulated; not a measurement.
{"formula": "ScTiP", "space_group": "Pnma", "property": "Bader charges", "method": {"name": "r²SCAN, with Bader's analysis of the density", "program": "our DFT code", "known_error": "In our tests on over 100 crystals, our DFT code's and VASP's mean charges of an element differed by 0.01 e in the median, and by about 0.3 e at most, in perchlorates, where our DFT code's match a calculation with all the electrons."}, "notes": ["A Bader charge is not an oxidation state: in a salt it's usually smaller, and in an alloy it also counts how the atoms share the space.", "Our own script averages the atoms' charges, and gives any maximum of the density on a bond between two like atoms of a non-metal or metalloid to those atoms.", "Electrons between the atoms, as in an electride, count as an atom's unless the density has a maximum there.", "The remaining notes are on the crystal's structure and ground state.", "r²SCAN can give a metal moments that are too large, or that the real one lacks, and can choose the wrong order."], "caution": "The crystal's structure or ground state is in some doubt; see the notes after the results.", "values": {"mean_charges_e": {"Sc": 1.43, "Ti": 0.72, "P": -2.16}, "mean_basin_volumes_Å3": {"Sc": 11.5, "Ti": 13.9, "P": 24.5}}, "structure": {"cell": {"a": 6.789, "b": 3.655, "c": 8.06}, "sites": [["Sc", "4c", 0.0427, 0.25, 0.1646], ["Ti", "4c", 0.1284, 0.25, 0.5559], ["P", "4c", 0.2544, 0.25, 0.8602]], "relaxed_in": "r²SCAN", "starting_structure": "a calculated one from the Open Quantum Materials Database"}, "ground_state": {"method": "r²SCAN", "program": "our DFT code", "energy_above_hull_meV_per_atom": 24, "magnetic_order": "antiferromagnetic"}, "notes_on_the_results": {"notes": ["The remaining notes are on the crystal's structure and ground state.", "The crystal lies 24 meV per atom above another structure of this formula, one from Alexandria in space group P4/nmm."]}, "run_times": {"this_property": ["Our DFT code, r²SCAN single point with Bader charges (24 atoms, 240 k-points, spin-polarised): 84 s on 16 vCPUs (AMD EPYC)."]}}